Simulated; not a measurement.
{"formula": "YBi(PO4)2", "space_group": "I-4m2", "property": "Seebeck coefficient against doping and temperature", "of": {"carriers": "holes"}, "method": {"name": "Boltzmann equation at a constant relaxation time, on r²SCAN's bands with spin–orbit coupling", "program": "The DFT code and BoltzTraP2 26.3.1", "known_error": "In our only tests with gaps over 1 eV in r²SCAN, on three oxides and TiCoSb, whose gaps reach 2.2 eV, it fell short of all 14 measured coefficients, typically by a third."}, "notes": ["BoltzTraP2 interpolated the bands from 157 k-points that symmetry leaves distinct, and misses further points near the edges by about 1 meV.", "Each mass is that of one parabolic band with as many holes and the same conductivity or Seebeck coefficient.", "While one sign of carrier conducts, the coefficient depends on how the relaxation time changes with energy, and not on its length. The second set of values has scattering in proportion to the density of states, which in doped crystals missed measurements by more, nearly always falling short, and sometimes had the wrong sign.", "The highest power factor is sought among the dopings of 10¹⁷ to 10²¹ per cm³ that give the coefficient the carriers' own sign, and leave the Fermi level within 0.5 eV of the gap.", "Doping only moves the Fermi level in the static crystal's bands, which is crude at 10²¹ per cm³. Phonon drag and polarons are left out, and whether the crystal can be so doped or so heated isn't calculated.", "The remaining notes are on the crystal's structure and ground state.", "With spin–orbit coupling a gap in r²SCAN is usually too narrow, so it needn't be nearer the real one than the gap without."], "caution": "Some of these results are doubtful; see the notes after them.", "structure": {"cell": {"a": 7.015, "c": 6.11}, "sites": [["Y", "2a", 0, 0, 0], ["Bi", "2c", 0, 0.5, 0.25], ["P", "2b", 0, 0, 0.5], ["P", "2d", 0, 0.5, 0.75], ["O", "8i", 0.1696, 0, 0.6606], ["O", "8i", 0.3247, 0, 0.0966]], "relaxed_in": "r²SCAN", "starting_structure": "a calculated one, made by putting other elements into a structure from the Materials Project or the Crystallography Open Database and relaxing it with the learned potential PET-OMat"}, "values": {"net_doping_per_cm3": [1e+18, 1e+19, 1e+20, 1e+21], "seebeck_coefficient_microvolt_per_K": {"300 K": [603, 406, 216, 60], "600 K": [685, 487, 291, 108], "900 K": [728, 529, 332, 141]}, "seebeck_coefficient_with_scattering_by_density_of_states_microvolt_per_K": {"300 K": [539, 343, 164, 46], "600 K": [641, 443, 250, 81], "900 K": [688, 490, 293, 106]}, "seebeck_coefficient_by_axis_microvolt_per_K": {"a": {"300 K": [605, 407, 218, 61], "600 K": [687, 488, 292, 108], "900 K": [728, 530, 332, 141]}, "c": {"300 K": [543, 345, 151, -2], "600 K": [609, 411, 213, 37], "900 K": [672, 474, 279, 136]}}, "conductivity_over_relaxation_time_1e18_per_ohm_m_s": {"300 K": [0.03, 0.3, 2.9, 25], "600 K": [0.027, 0.27, 2.6, 23], "900 K": [0.024, 0.24, 2.3, 21]}, "conductivity_over_relaxation_time_by_axis_1e18_per_ohm_m_s": {"a": {"300 K": [0.043, 0.43, 4.3, 37], "600 K": [0.039, 0.39, 3.9, 34], "900 K": [0.035, 0.35, 3.5, 31]}, "c": {"300 K": [0.0026, 0.026, 0.22, 0.57], "600 K": [0.0013, 0.013, 0.12, 0.5], "900 K": [0.00084, 0.0084, 0.079, 0.47]}}, "fermi_level_below_the_valence_band_top_eV": {"300 K": [-0.11, -0.05, 0.01, 0.14], "600 K": [-0.29, -0.17, -0.04, 0.13], "900 K": [-0.48, -0.3, -0.12, 0.1]}, "conductivity_mass_in_electron_masses": {"300 K": [0.94, 0.95, 0.97, 1.1], "600 K": [1.1, 1.1, 1.1, 1.2], "900 K": [1.2, 1.2, 1.2, 1.4]}, "seebeck_mass_in_electron_masses": {"300 K": [2.3, 2.3, 2.4, 2.0], "600 K": [2.2, 2.2, 2.2, 2.0], "900 K": [2.0, 2.0, 2.0, 1.9]}, "highest_power_factor_over_relaxation_time_1e10_W_per_m_K2_s": {"300 K": 16, "600 K": 32, "900 K": 43}, "doping_at_that_power_factor_per_cm3": {"300 K": 3e+20, "600 K": 4e+20, "900 K": 7e+20}, "seebeck_coefficient_at_that_power_factor_microvolt_per_K": {"300 K": 148, "600 K": 168, "900 K": 175}, "gap_of_these_bands_eV": 4.18}, "ground_state": {"method": "r²SCAN", "program": "dft", "energy_above_hull_meV_per_atom": 22, "magnetic_order": "none"}, "notes_on_the_results": {"notes": ["The bands have a gap of 4.18 eV, against a gap of 5.44 eV without spin–orbit coupling.", "Within 0.3 eV of their top, the valence bands have maxima at the zone-boundary point k = (0.5, 0.5, 0) (2 valleys). Here k is in the reciprocal axes of the conventional cell. Valleys with a barrier of under 15 meV between them count as one.", "The values without an axis are for grains of all orientations side by side. It can conduct under 5% as well along c as it does at best, so the coefficient there is of little use.", "The remaining notes are on the crystal's structure and ground state.", "Without spin–orbit coupling, a wide gap in r²SCAN of an oxide of Bi is typically within about 10% of the measured edge of absorption."]}, "run_times": {"this_property": ["r²SCAN+SOC single point with band energies, 3 runs (12 atoms, 4×4×4 k-mesh): from 12 s (bands at 36 k-points) to 22 s (bands at 122 k-points) on 16 vCPUs, summing to 49 s.", "BoltzTraP2, band interpolation and Boltzmann transport (12 atoms, 12 bands, 157 irreducible k-points): 5 s on 4 vCPUs (AMD EPYC).", "BoltzTraP2, band interpolation and search for valleys (12 atoms, 12 bands, 157 irreducible k-points): 2 s on 4 vCPUs (AMD EPYC).", "Together these used 14 vCPU-minutes."]}}